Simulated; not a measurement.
{"formula": "Ca2MgAg4Zn3", "space_group": "P-4m2", "property": "electric field gradients and quadrupole couplings", "method": {"name": "r²SCAN", "program": "dft", "known_error": "In our tests on 74 crystals, 83 quadrupole couplings of various elements lay typically 10% from the measured ones, and within 25% four times in five, though small ones can be far off."}, "notes": ["The gradients are for atoms at rest. Vzz is the tensor's principal value of largest size. A coupling is the size of eQVzz/h, for the isotope's tabulated quadrupole moment Q (Stone, IAEA, INDC(NDS)-0833, 2021). A site's number counts its element's sites in the structure's order."], "caution": "Some of these results are doubtful; see the notes after them.", "values": {"sites": {"Ca": {"Vzz_1e21_V_per_m2": 1.15, "asymmetry": 0.35, "isotope": "43Ca", "quadrupole_coupling_size_MHz": 1.14, "highest_NQR_line_MHz": 0.241}, "Mg": {"Vzz_1e21_V_per_m2": -0.29, "asymmetry": 0.0, "isotope": "25Mg", "quadrupole_coupling_size_MHz": 1.4, "highest_NQR_line_MHz": 0.421}, "Ag1": {"Vzz_1e21_V_per_m2": 1.05, "asymmetry": 0.0}, "Ag2": {"Vzz_1e21_V_per_m2": 1.54, "asymmetry": 0.0}, "Ag3": {"Vzz_1e21_V_per_m2": -5.85, "asymmetry": 0.7}, "Zn1": {"Vzz_1e21_V_per_m2": -1.15, "asymmetry": 0.0, "Vzz_axis": "along c", "isotope": "67Zn", "quadrupole_coupling_size_MHz": 3.4, "highest_NQR_line_MHz": 1.02}, "Zn2": {"Vzz_1e21_V_per_m2": -2.91, "asymmetry": 0.05, "Vzz_axis": "along c (towards a neighbouring Ag)", "isotope": "67Zn", "quadrupole_coupling_size_MHz": 8.6, "highest_NQR_line_MHz": 2.58}}}, "structure": {"cell": {"a": 4.232, "c": 11.619}, "sites": [["Ca", "2g", 0, 0.5, 0.2597], ["Mg", "1a", 0, 0, 0], ["Ag", "1c", 0.5, 0.5, 0.5], ["Ag", "1d", 0, 0, 0.5], ["Ag", "2g", 0, 0.5, 0.8525], ["Zn", "1b", 0.5, 0.5, 0], ["Zn", "2g", 0, 0.5, 0.6333]], "relaxed_in": "r²SCAN", "starting_structure": "a calculated one from the Alexandria database"}, "ground_state": {"method": "r²SCAN", "program": "dft", "energy_above_hull_meV_per_atom": 53, "magnetic_order": "none"}, "notes_on_the_results": {"notes": ["At Zn1, a coarser mesh of k-points changes the gradient by 12%.", "At Zn2, a coarser mesh of k-points changes the gradient by 6%.", "At Ca, Mg, Ag1, Ag2 and Ag3, a coarser mesh of k-points may change the gradient by up to a quarter, or by 0.04 × 10²¹ V/m² where it is small."]}, "run_times": {"this_property": ["r²SCAN single point with electric field gradients, 2 runs (10 atoms): 23 s (968 k-points) and 27 s (1,960 k-points) on 16 vCPUs."]}}